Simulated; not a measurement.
{"formula": "LaS2Br2", "space_group": "C2/m", "property": "band gap", "method": {"name": "HSE06, without phonons or spin–orbit coupling, but for the values that name the coupling", "program": "dft", "known_error": "In our tests on 150 semiconductors to which it gave 1 to 4 eV, HSE06 missed the measured gap by 0.3 eV on average, and was up to about 1 eV too narrow in ionic ones."}, "notes": ["HSE06's band edges were sought on its k-mesh, at points where the ground state's bands lie at or near their edges, and where its own levels pointed to a narrower gap. So a place that symmetry doesn't fix is usually taken from those bands, and is only rough.", "Coordinates of k are in the reciprocal axes of the conventional cell."], "caution": "The crystal's structure or ground state is in some doubt; see the notes after the results.", "values": {"band_gap_eV": 2.4, "gap_type": "indirect, but nearly direct", "valence_top_at": "near k = (0.06, 1, −0.36)", "conduction_bottom_at": "near k = (0.21, 1, 0.27)", "least_direct_gap_eV": 2.42, "least_direct_gap_at": "zone-boundary point k = (0, 1, 0.5)", "band_gap_with_spin_orbit_eV": 2.4}, "structure": {"cell": {"a": 7.506, "b": 14.648, "c": 6.952, "beta": 111.77}, "sites": [["La", "4g", 0, 0.1654, 0], ["S", "4i", 0.0852, 0, 0.2683], ["S", "4i", 0.2494, 0, 0.1008], ["Br", "8j", 0.2356, 0.1985, 0.7391]], "relaxed_in": "r²SCAN+rVV10", "starting_structure": "a calculated one, made by putting other elements into a structure from the Materials Project or the Crystallography Open Database and relaxing it with the learned potential PET-OMat"}, "ground_state": {"method": "r²SCAN+rVV10", "program": "dft", "energy_above_hull_meV_per_atom": 122, "band_gap_eV": 1.69, "magnetic_order": "none"}, "notes_on_the_results": {"notes": ["At their nearest, the two edges' k-points lie 0.23 Å⁻¹ apart.", "Spin–orbit coupling doesn't change the gap in r²SCAN on this structure, and so is taken not to change HSE06's.", "The remaining notes are on the crystal's structure and ground state.", "The crystal's relaxation moved far from the starting structure.", "Another structure of this formula, one from Alexandria in space group P-1, lies 16 meV per atom below the crystal."]}, "run_times": {"this_property": ["HSE06 single point with band energies (10 atoms, 36 k-points, bands at 8 k-points): 23 s on 16 vCPUs (AMD EPYC).", "r²SCAN single point, 2 runs (10 atoms): 8 s (36 k-points) and 15 s (120 k-points) on 4 vCPUs (Intel Xeon).", "r²SCAN single point with band energies, 2 runs (10 atoms, 36 k-points): 4 s (bands at 54 k-points) and 14 s (bands at 82 k-points) on 16 vCPUs.", "r²SCAN single point with band energies (10 atoms, 36 k-points, bands at 30 k-points): 13 s on 4 vCPUs (Intel Xeon).", "r²SCAN+SOC single point with band energies (10 atoms, 36 k-points, with a search for the band edges over many further k-points): 6 s on 16 vCPUs (AMD EPYC).", "Together these used 15 vCPU-minutes.", "Of these, the runs added for a study of the band edges with spin–orbit coupling (methods run: r²SCAN, r²SCAN+SOC) used 8.8 vCPU-minutes.", "A calculation may also rest on runs that weren't added for it."]}}